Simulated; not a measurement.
{"formula": "Ce10S19", "space_group": "P4_2/n", "property": "magnetic ground state among collinear orders", "method": {"name": "r²SCAN", "program": "dft", "known_error": "On compounds of Ce, Yb and the actinides in our tests, it told rightly whether a magnet has a net moment or is an antiferromagnet in 29 of 41, and gave moments to 30 of 43 that have no magnetic order. Its competing phases and elements may have used any of our builds. Put on one zero, their energies agreed within 0.13 meV per atom in nine of ten, but about one magnetic run in fifty ended in another state."}, "notes": ["The moments are spins alone, and a site's is that within a sphere whose radius is about 0.4 of its atom's shortest bond.", "A label such as Ce1 counts that element's sites, in the structure's order.", "The polarisation is averaged over about 0.1 eV.", "r²SCAN leaves the 4f electron of trivalent Ce at the Fermi level, which can make an insulator a metal. A partly filled 4f shell has several states in r²SCAN, and a calculation can end in one that is up to 0.1 eV per atom above the lowest.", "r²SCAN can give a metal moments that are too large, or that the real one lacks, and can choose the wrong order.", "The moment on Ce is the spin alone, without the orbital moment, which opposes the spin and is usually larger."], "caution": "Some of these results are doubtful; see the notes after them.", "structure": {"origin_choice": 2, "cell": {"a": 9.043, "c": 16.227}, "sites": [["Ce", "4e", 0.75, 0.25, 0.1129], ["Ce", "8g", 0.0424, 0.1514, 0.3776], ["Ce", "8g", 0.0555, 0.1472, 0.8981], ["S", "2a", 0.25, 0.25, 0.25], ["S", "4e", 0.75, 0.25, 0.4329], ["S", "8g", 0.0302, 0.6989, 0.2514], ["S", "8g", 0.049, 0.1511, 0.0748], ["S", "8g", 0.0539, 0.1484, 0.5622], ["S", "8g", 0.0796, 0.6113, 0.7503]], "relaxed_in": "r²SCAN", "starting_structure": "a calculated one from the Materials Project"}, "values": {"magnetic_order": "ferromagnetic", "kind_of_order_is_decided_in_this_method": false, "net_moment_μB_per_formula_unit": 10.0, "magnetisation_T": 0.18, "site_moments_μB": {"Ce1": 0.97, "Ce2": 0.98, "Ce3": 0.97}, "spin_polarisation_at_fermi_level_percent": 89, "list_of_orders": [{"order": "parallel spins", "energy_meV_per_magnetic_atom": 0}, {"order": "spins opposed in all of the Ce3–Ce3 pairs at 3.97 Å, half of the Ce2–Ce3 pairs at 4.05 Å, half of the Ce1–Ce3 pairs at 5.47 Å, half of the Ce3–Ce3 pairs at 5.56 Å and half of the Ce2–Ce2 pairs at 5.58 Å", "energy_meV_per_magnetic_atom": 1.4}, {"order": "spins opposed in none of the Ce3–Ce3 pairs at 3.97 Å, half of the Ce2–Ce3 pairs at 4.05 Å, all of the Ce1–Ce3 pairs at 5.47 Å, all of the Ce3–Ce3 pairs at 5.56 Å and none of the Ce2–Ce2 pairs at 5.58 Å", "energy_meV_per_magnetic_atom": 1.4}, {"order": "spins opposed in none of the Ce3–Ce3 pairs at 3.97 Å, none of the Ce2–Ce3 pairs at 4.05 Å, all of the Ce1–Ce3 pairs at 5.47 Å, none of the Ce3–Ce3 pairs at 5.56 Å and none of the Ce2–Ce2 pairs at 5.58 Å", "energy_meV_per_magnetic_atom": 1.8}]}, "ground_state": {"method": "r²SCAN", "program": "dft", "energy_above_hull_meV_per_atom": 9}, "notes_on_the_results": {"notes": ["By their coarse meshes of k-points, the list's energies can be several meV off.", "The magnetic order is undecided, since the lowest states are too close to rank with confidence. One of them has opposed spins and no net moment, and the values are for another. The pairs that S bridges at over 140° are Ce–S–Ce at 5.58 to 5.83 Å (144 to 158°).", "This is the lowest state found from 88 collinear starts. The list's distances and energies, per Ce, are from rougher runs with fewer k-points, on the structure relaxed from parallel spins. An order that turns over less often, as with two layers up and two down, or unevenly, as with one spin in four, lies closer to parallel spins, at +1.2 meV per Ce with the full k-points, but isn't counted as the best other state. At least one more order whose period is longer than the shortest in its direction lies closer too, and isn't counted either. The list leaves out further states, from +1.5 up.", "The minority spin has a gap of 1.04 eV, with the Fermi level within 0.05 eV of its upper edge.", "The ground state's bands, in r²SCAN, touch or overlap only slightly, and that functional can close a real gap."]}}